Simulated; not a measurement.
{"what": "Decomposition of CH3CH(CH3)NCH2 in the gas", "formula": "C4H9N", "about": "The first step by which one uncharged molecule falls into two, in the gas, which competes with atomic layer deposition. Routes of several steps, chains of radicals, reactions between molecules and those on surfaces weren't searched, and any of them can be far faster. The molecule is a precursor, a co-reactant or a possible by-product of a cycle that deposits a conductor, and may never have been made. Formulas show which atoms are joined, and no multiple bonds.", "method": {"program": "The DFT code, in Gaussian basis sets, with all electrons and scalar relativity (X2C), but for the values that are marked as in plane waves.", "search": "The learned potential OrbMol-v2 searched each species' shapes, conformers and spins. It also ranked the breaking of every bond outside a ring, and the usual eliminations, in which an atom or group moves through a ring of up to six to another that then leaves. It sought the saddles of up to six with low products. DFT followed the loss of each ligand from a metal, and what the potential found likeliest of the rest. Retro-ene steps, those that break two bonds of a ring, and most within one alkyl group weren't searched.", "structures": "The lowest few forms of each low spin, and the saddles, were relaxed in PBE0-D3(BJ), which also gave the harmonic vibrations. That used x2c-TZVPPall on C and H, and the energies' basis on other atoms.", "energies": "Single points on those structures, each with a search for lower electronic states, in x2c-TZVPPall (quadruple zeta from K on) with added diffuse functions, and with no counterpoise correction. Open shells are unrestricted, and so is a singlet where that lowers it. Each species has the spin that is lowest in ωB97M-V, which is the main method, and a saddle has the molecule's. ωB97M(2) is a double hybrid, which can fail badly for a partly filled d shell.", "CCSD(T)": "On restricted Hartree–Fock orbitals, in x2c-TZVPPall, plus MP2's change on going to x2c-QZVPPall with added diffuse functions. Hf to Hg instead have cc-pwCVTZ-PP and cc-pwCVQZ-PP, with core potentials. The valence is correlated, with any shells just under it. It isn't extrapolated to a complete basis.", "plane_waves": "Four functionals that are used on metals' surfaces are shown for comparison, and enter no rate. They are PAW single points on the same structures and spins, with 10 Å or more between periodic images, and cutoffs centred on 510 or 570 eV. RPBE has no dispersion, and optB88-vdW is close kin to rev-vdW-DF2, so their agreement shows little.", "thermal_terms": "An ideal gas of rigid rotors with unscaled harmonic vibrations, in one conformer. The entropy of modes under about 100 cm⁻¹ is damped by Grimme's formula. All the methods share these terms, and the spin–orbit shift.", "charges_and_bond_orders": "Intrinsic charges come from the DFT code's own form of intrinsic atomic orbitals, and bond orders are Wiberg–Mayer indices in similar orbitals.", "rates": "A channel with a saddle has transition-state theory's rate, with no tunnelling. One without is a rough ceiling, as no path was calculated: the equilibrium constant, times the rate at which its products would rejoin at every collision of hard spheres 5 Å across. That ceiling and kT/h cap every channel. A barrier to rejoining, a change of spin or the need to line up can make the real rate lower by powers of ten. Each is then slowed to 100 Pa of N2 by Lindemann and Hinshelwood's formula, with strong collisions and harmonic states. They're forward rates alone, and an error of 10 kJ/mol changes one 8-fold at 300 °C. The shared entropies' error can be tenfold too, and isn't in the spread."}, "check_against_measurements": "On 36 measured main-group bond enthalpies (nearly all to H, halogens or alkyls, and none of them to Ga or In), ωB97M-V is off by a mean of 10 kJ/mol (3.1%), and passes the marks that were set beforehand. Those had too few cases like this molecule's fastest channel to check it. Against 5 measured rates of silanes' and aluminium alkyls' eliminations at high pressure, the rates were off by a mean factor of 18.1 in ωB97M-V, 19.8 in PBE0-D3(BJ) and 86.0 in r²SCAN-D4. As free-energy barriers, in ωB97M-V, 8 differences between them of over 0.2 eV (0.68 on average) were 29% off, and 100% had the right sign. So ωB97M-V missed our pass mark (tenfold, with differences under 50% off and 85% right in sign). No transition metal's rate was checked, nor the slowing at low pressure.", "searched": {"starts_of_the_molecule": 32, "channels_ranked_by_the_learned_potential": 7, "saddles_sought": 1, "saddles_that_it_found": 0}, "doubts": ["A molecule with a ring or a multiple bond often falls apart fastest by a shift of hydrogen, a retro-ene step or its ring's opening, which the total lacks.", "Some of these results are doubtful; see the notes after them."], "channels": [{"reaction": "CH3CH(CH3)NCH2 → CH3CHCH3 + CH2N", "how": "a covalent bond breaks", "products_less_the_molecule": {"enthalpy_at_298_K_kJ_per_mol": {"ωB97M-V": 304.5, "PBE0-D3(BJ)": 292.5, "r²SCAN-D4": 269.9, "ωB97M(2)": 313.9, "CCSD(T)": 307.3}, "agreement": "They agree on its sign, and span 44 kJ/mol, or 14% of ωB97M-V's.", "the_same_in_plane_waves": {"rev-vdW-DF2": 299.3, "r²SCAN+rVV10": 272.6, "optB88-vdW": 291.0, "RPBE": 255.1}, "PBE0-D3(BJ)_entropy_at_298_K_and_1_bar_J_per_mol_K": 191}, "ceiling_on_the_forward_rate_at_300_°C": {"log10_per_s_in_100_Pa_of_N2": {"ωB97M-V": -7.8, "PBE0-D3(BJ)": -6.7, "r²SCAN-D4": -4.8, "ωB97M(2)": -8.7, "CCSD(T)": -8.1}, "in_ωB97M-V": {"at_high_pressure": {"log10_per_s": -7.8, "Arrhenius_energy_kJ_per_mol": 303, "log10_of_the_prefactor_per_s": 19.8}, "log10_of_the_share_of_10_Pa_of_this_reactant_that_this_step_alone_would_split_at_equilibrium": -6.9}}}, {"reaction": "CH3CH(CH3)NCH2 → CH3CHNCH2 + CH3", "how": "a covalent bond breaks", "products_less_the_molecule": {"enthalpy_at_298_K_kJ_per_mol": {"ωB97M-V": 314.2, "PBE0-D3(BJ)": 296.1, "r²SCAN-D4": 267.8, "ωB97M(2)": 324.4, "CCSD(T)": 316.9}, "agreement": "They agree on its sign, and span 57 kJ/mol, or 18% of ωB97M-V's.", "the_same_in_plane_waves": {"rev-vdW-DF2": 298.5, "r²SCAN+rVV10": 270.0, "optB88-vdW": 291.4, "RPBE": 260.8}, "PBE0-D3(BJ)_entropy_at_298_K_and_1_bar_J_per_mol_K": 174}, "ceiling_on_the_forward_rate_at_300_°C": {"log10_per_s_in_100_Pa_of_N2": {"ωB97M-V": -9.4, "PBE0-D3(BJ)": -7.7, "r²SCAN-D4": -5.2, "ωB97M(2)": -10.3, "CCSD(T)": -9.6}, "in_ωB97M-V": {"at_high_pressure": {"log10_per_s": -9.4, "Arrhenius_energy_kJ_per_mol": 316, "log10_of_the_prefactor_per_s": 19.4}, "log10_of_the_share_of_10_Pa_of_this_reactant_that_this_step_alone_would_split_at_equilibrium": -7.7}}}, {"reaction": "CH3CH(CH3)NCH2 → CH3CHCH2 + CH2NH", "how": "an elimination", "products_less_the_molecule": {"enthalpy_at_298_K_kJ_per_mol": {"ωB97M-V": 91.8, "PBE0-D3(BJ)": 103.3, "r²SCAN-D4": 97.5, "ωB97M(2)": 95.7, "CCSD(T)": 90.2}, "agreement": "They agree on its sign, and span 13 kJ/mol, or 14% of ωB97M-V's.", "the_same_in_plane_waves": {"rev-vdW-DF2": 93.4, "r²SCAN+rVV10": 100.7, "optB88-vdW": 89.7, "RPBE": 62.7}, "PBE0-D3(BJ)_entropy_at_298_K_and_1_bar_J_per_mol_K": 172}, "saddle": "In 48 tries the learned potential found no saddle that joins these, which doesn't show that there is none. It has no rate."}], "these_channels_together": {"conditions": "10 Pa of the vapour in 100 Pa of N2. In ωB97M-V at 300 °C the fastest is CH3CH(CH3)NCH2 → CH3CHCH3 + CH2N, which has only a ceiling. It's for single molecules, with no oligomer counted.", "fastest_of_them_at_300_°C": "the same in every method", "log10_of_the_ceiling_on_the_forward_rate_per_s": {"100 °C": {"ωB97M-V": -22.6, "PBE0-D3(BJ)": -20.9, "r²SCAN-D4": -17.7, "ωB97M(2)": -23.9, "CCSD(T)": -23.0}, "200 °C": {"ωB97M-V": -13.6, "PBE0-D3(BJ)": -12.3, "r²SCAN-D4": -9.7, "ωB97M(2)": -14.7, "CCSD(T)": -13.9}, "300 °C": {"ωB97M-V": -7.8, "PBE0-D3(BJ)": -6.7, "r²SCAN-D4": -4.6, "ωB97M(2)": -8.7, "CCSD(T)": -8.1}, "400 °C": {"ωB97M-V": -3.7, "PBE0-D3(BJ)": -2.8, "r²SCAN-D4": -1.2, "ωB97M(2)": -4.4, "CCSD(T)": -3.9}}, "spread_across_methods_in_powers_of_ten": {"100 °C": 6.3, "200 °C": 4.9, "300 °C": 4.0, "400 °C": 3.3}, "°C_at_which_the_ceiling_on_the_forward_rate_reaches_0.01_per_s": {"ωB97M-V": 455, "PBE0-D3(BJ)": 425, "r²SCAN-D4": 370, "ωB97M(2)": 475, "CCSD(T)": 460}, "°C_at_which_CH3CH(CH3)NCH2 → CH3CHCH3 + CH2N_alone_would_split_1%_of_10_Pa_of_its_reactant_at_equilibrium": {"ωB97M-V": 610, "PBE0-D3(BJ)": 575, "r²SCAN-D4": 510, "ωB97M(2)": 635, "CCSD(T)": 620}}, "species": [{"species": "CH3CH(CH3)NCH2", "spin_in_ωB97M-V": "singlet", "in_PBE0-D3(BJ)": {"bond_lengths_Å": {"C–H": [1.09, 1.1], "C–N": [1.26, 1.45], "C–C": [1.52]}, "dipole_moment_D": 1.43, "highest_filled_level_eV": -7.32, "orbital_gap_eV": 6.92, "zero_point_energy_kJ_per_mol": 328.1, "entropy_at_298_K_J_per_mol_K": 320, "atoms_Å": "C 0.000 0.000 0.000; H -0.351 -0.700 -0.771; H -0.306 1.041 -0.092; N 0.727 -0.349 0.964; C 1.116 -1.742 1.058; H 0.690 -2.316 0.218; C 0.583 -2.310 2.363; H -0.506 -2.255 2.398; H 0.880 -3.355 2.472; H 0.980 -1.745 3.208; C 2.632 -1.829 0.994; H 3.008 -1.430 0.051; H 3.076 -1.253 1.808; H 2.957 -2.867 1.084"}}, {"species": "CH2N", "spin_in_ωB97M-V": "doublet", "in_PBE0-D3(BJ)": {"bond_lengths_Å": {"C–H": [1.1], "C–N": [1.24]}, "atoms_Å": "C 0.000 0.000 0.000; H -0.014 0.587 0.927; H -0.360 -1.035 0.055; N 0.405 0.485 -1.063"}}, {"species": "CH3CHCH3", "spin_in_ωB97M-V": "doublet", "in_PBE0-D3(BJ)": {"bond_lengths_Å": {"C–H": [1.08, 1.09, 1.1], "C–C": [1.48]}, "atoms_Å": "C 0.000 0.000 0.000; H 0.983 -0.207 -0.439; H -0.276 -0.847 0.629; H 0.144 0.864 0.668; C -1.012 0.274 -1.046; H -2.031 -0.060 -0.892; C -0.725 1.225 -2.144; H -0.681 2.265 -1.784; H -1.482 1.189 -2.928; H 0.250 1.025 -2.601"}}, {"species": "CH3CHNCH2", "spin_in_ωB97M-V": "doublet", "in_PBE0-D3(BJ)": {"bond_lengths_Å": {"C–H": [1.08, 1.09, 1.1], "C–N": [1.31, 1.32], "C–C": [1.48]}, "atoms_Å": "C 0.000 0.000 0.000; H -0.909 -0.120 -0.595; H 0.865 0.467 -0.453; N 0.077 -0.404 1.251; C -0.961 -0.971 1.815; H -1.889 -1.107 1.246; C -0.923 -1.439 3.218; H -1.132 -2.513 3.280; H 0.053 -1.241 3.657; H -1.692 -0.942 3.819"}}, {"species": "CH3", "spin_in_ωB97M-V": "doublet", "in_PBE0-D3(BJ)": {"bond_lengths_Å": {"C–H": [1.08]}, "atoms_Å": "C 0.000 0.000 0.000; H 0.208 0.568 0.894; H -0.318 -1.029 0.076; H 0.110 0.460 -0.970"}}, {"species": "CH3CHCH2", "spin_in_ωB97M-V": "singlet", "in_PBE0-D3(BJ)": {"bond_lengths_Å": {"C–H": [1.08, 1.09], "C–C": [1.32, 1.49]}, "atoms_Å": "C 0.000 0.000 0.000; H 0.525 0.502 0.806; H -0.525 0.626 -0.711; C 0.003 -1.321 -0.107; H -0.538 -1.779 -0.932; C 0.697 -2.253 0.824; H 1.432 -2.864 0.292; H 1.212 -1.713 1.619; H -0.012 -2.948 1.284"}}, {"species": "CH2NH", "spin_in_ωB97M-V": "singlet", "in_PBE0-D3(BJ)": {"bond_lengths_Å": {"C–H": [1.09], "C–N": [1.26], "N–H": [1.02]}, "atoms_Å": "C 0.000 0.000 0.000; H 0.101 -1.061 0.230; H -1.002 0.346 -0.276; N 1.021 0.737 0.068; H 0.791 1.702 -0.169"}}], "relaxed_again_in_plane_waves": {"method": "From the same search, relaxed in rev-vdW-DF2 with the spin held, and with vibrations by finite differences. Its entropy is harmonic, at 1 bar, with softer modes raised to 50 cm⁻¹.", "species": [{"species": "CH3CH(CH3)NCH2", "in_rev-vdW-DF2": {"spin": "singlet", "entropy_at_298_K_J_per_mol_K": 323, "wavenumbers_cm⁻¹_(imaginary_as_negative)": "96 214 242 333 358 375 528 728 788 907 914 935 1012 1102 1107 1149 1193 1308 1318 1344 1363 1430 1437 1439 1443 1462 1672 2826 2875 2946 2949 3018 3020 3022 3022 3035"}}]}, "notes_on_the_results": {"doubts": ["The total lacks CH3CH(CH3)NCH2 → CH3CHCH2 + CH2NH, which has no rate but may be faster."]}, "run_times": ["search over shapes, conformers and spins, with the learned potential OrbMol-v2, 7 runs (4 to 14 atoms): 12 to 39 s each on 4 vCPUs (AMD EPYC, Intel Xeon).", "rev-vdW-DF2 relaxations and vibrations in plane waves, in the DFT code (14 atoms): 689 s on 8 vCPUs (AMD EPYC).", "single points in four functionals in plane waves, in the DFT code, 8 runs (4 to 14 atoms): 67 to 144 s each on 8 vCPUs (AMD EPYC).", "PBE0-D3(BJ) relaxations and vibrations, in the DFT code, 7 runs (4 to 14 atoms): 8 to 82 s each on 4 vCPUs (AMD EPYC).", "single points in four functionals, with PBE0's charges and bond orders, in the DFT code, 7 runs (4 to 14 atoms): 8 to 55 s each on 4 vCPUs (AMD EPYC).", "survey of the ways to fall apart, with the learned potential OrbMol-v2 (14 atoms): 28 s on 4 vCPUs (AMD EPYC).", "CCSD(T) in a triple-zeta basis, and MP2 in a quadruple-zeta one, in the DFT code (14 atoms): 22 s on 16 vCPUs (AMD EPYC).", "CCSD(T) in a triple-zeta basis, and MP2 in a quadruple-zeta one, in the DFT code, 3 runs (4 to 5 atoms): 4 to 13 s each on 4 vCPUs (AMD EPYC).", "CCSD(T) in a triple-zeta basis, and MP2 in a quadruple-zeta one, in the DFT code, 3 runs (9 to 10 atoms): 7 to 52 s each on 8 vCPUs (AMD EPYC).", "search for a saddle point, with the learned potential OrbMol-v2 (14 atoms): 293 s on 4 vCPUs (Intel Xeon)."]}